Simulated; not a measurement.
{"formula": "YCoO3", "space_group": "Pnma", "property": "point defect", "of": {"defect": "F on O's site", "site": ["O", "8d", 0.2, 0.5488, 0.6945]}, "method": {"name": "HSE06 supercell at one k-point, with the atoms held where r²SCAN left them after a search in PBEsol, and corrected for its size", "program": "VASP 6.6.1, with our DFT code for the band gap and the permittivities, and pydefect 0.10.1 for the correction"}, "notes": ["Charges from +1 to −1 were calculated, in a supercell of 80 atoms whose images lie 10.3 Å apart. There, at one mean-value k-point, away from Γ, VASP relaxed eleven defect structures with PBEsol, and then, with r²SCAN, the best at each charge that the defect held. A relaxation stops, often at its first step in the second functional, once it is predicted to gain under 4 meV more in the first or 8 meV in the second, and that gain is counted. One that runs out of steps may have up to 50 meV left. The size correction (after Kumagai and Oba) uses a static permittivity of 16.7 to 17.5 by axis. Of two sites it is on the one that is lowest at a charge of +1, by 0.04 eV in PBEsol. Its other charges were started only there, and on another site its levels may differ.", "Only the nearest neighbours are listed, so longer bonds may be left out. The host's Co may turn high-spin beside a defect, which wasn't sought, so lower states may have been missed.", "HSE06 may make the gap of a non-magnetic compound of Co far too wide, as it does pyrite's by over 1 eV, so levels may lie nearer one edge or both than is given.", "The remaining notes are on the crystal's structure and ground state.", "A real form can lie above another if it is made at high pressure or temperature. DFT can also misrank two forms, as r²SCAN puts rutile above anatase, and hcp Co above bcc."], "caution": "Some of these results are doubtful; see the notes after them.", "structure": {"cell": {"a": 5.413, "b": 7.358, "c": 5.131}, "sites": [["Y", "4c", 0.0697, 0.25, 0.4816], ["Co", "4a", 0, 0, 0], ["O", "4c", 0.4739, 0.25, 0.5968], ["O", "8d", 0.2, 0.5488, 0.6945]], "relaxed_in": "r²SCAN", "starting_structure": "a calculated one from the Materials Project"}, "values": {"host_band_gap_eV": 3.17, "stable_charges": null, "transition_levels": [{"charges": "+1/0", "above_valence_band_eV": null, "below_conduction_band_eV": null}]}, "ground_state": {"method": "r²SCAN", "program": "our DFT code", "energy_above_hull_meV_per_atom": 14, "magnetic_order": "none"}, "notes_on_the_results": {"notes": ["VASP then ran HSE06 on three of the defect's structures and on the perfect cell, with the atoms held. Those are the states that were stable in r²SCAN or might become so, and the hybrid hasn't tested any other charge. The valence-band top is the perfect cell's highest level, moved by r²SCAN's step from its k-point to the true top, and the gap of 3.2 eV is HSE06's by our DFT code.", "The study in r²SCAN has these doubts. At a charge of 0 no state was found that holds the electron tightly, but it may well trap itself on Co, so that charge's energy and levels aren't settled. The hybrid ran only on its structures, so a level beside a charge of 0 isn't settled here either.", "As the Fermi level rises through the gap, the defect's charge seems to go from +1 to 0. (+1/0) isn't settled, and came out 2.21 eV above the valence-band top and 0.95 eV below the conduction-band bottom. No negative state was found to be stable in the gap.", "Counting from the valence-band top, the study from r²SCAN's energies, in the same gap, has (+1/0) at 2.66 eV. Not all of that study's levels are settled.", "At a charge of +1, it has 2 Co at 2.03 Å and 3 Y at 2.35 to 2.64 Å, where O had 2 Co at 1.94 Å and 3 Y at 2.27 to 2.55 Å. At a charge of 0, with one unpaired electron and 74% of the atoms' spin on one Co, it has 2 Co at 1.96 to 2.10 Å and 3 Y at 2.34 to 2.62 Å, where O had 2 Co at 1.94 Å and 3 Y at 2.27 to 2.55 Å.", "At a charge of 0, HSE06 leaves a force of 1.5 eV/Å, net of any in the perfect cell, on an atom, so that state might gain up to some tenths of an eV by relaxing.", "This method has missed carriers that trap themselves on low-spin Co in its oxides, so it may miss one on Co here, and a level near a band edge may in truth be deeper. At a charge of −1 the extra electrons spread widely from each of the search's usual starting structures that settled in PBEsol, whose conduction band lies too low. A DX centre isn't ruled out.", "The remaining notes are on the crystal's structure and ground state.", "The crystal lies 14 meV per atom above another structure of this formula, one from our own calculations in space group P2_1/m.", "At its size, the gap in r²SCAN is typically 20 to 40% too narrow, by our tests, and can be under half the real one."], "on_the_method": {"known_error": "Twenty donors' levels were 0.13 eV from measured ones on average, but the eight deeper than 0.1 eV were 0.3 off and the worst 1.2."}}, "run_times": {"this_property": ["Our DFT code, r²SCAN single point, 2 runs (20 atoms): 9 s (54 k-points) and 15 s (200 k-points) on 4 vCPUs (AMD EPYC).", "Our DFT code, HSE06 single point with band energies (20 atoms, 90 k-points, bands at 4 k-points): 3.4 min on 16 vCPUs (AMD EPYC).", "Our DFT code, r²SCAN single point with band energies (20 atoms, 96 k-points, bands at 4 k-points): 21 s on 4 vCPUs (AMD EPYC).", "Our DFT code, r²SCAN DFPT Γ-point phonons, permittivity and Born charges with their ground state (20 atoms, 120 k-points, further k-points of its own for the field's response): 3.2 min on 16 vCPUs (AMD EPYC).", "pydefect, finite-size charge corrections, 15 runs: 2 to 3 s each on 4 vCPUs, summing to 35 s.", "Its runs, timed or not, include those on the perfect crystal, and the semilocal search for the defect's structures."]}}